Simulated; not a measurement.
{"formula": "La6FeRh2", "space_group": "P2_1/c", "property": "orbital make-up of the electronic states", "method": {"name": "r²SCAN, with Löwdin's projections of the states", "program": "our DFT code", "known_error": "In our tests on 61 crystals, our DFT code and VASP agreed within 0.05 eV on a centre and 1 point on a share nine times in ten, but another choice of orbitals often changes a share by 10 to 60% of itself, and typically moves a centre by 0.1 eV, or by 0.3 for an early metal's d and 0.7 for a metal's p."}, "notes": ["Our DFT code projects the states on free atoms' orbitals, made orthogonal by Löwdin's method, and our own script averages over energy, so counts and shares are approximate.", "A shell's centre is the mean energy of the middle 80% of its filled states, over all its element's atoms, and its marks are the means around their 10% and 90% points. Its count includes its share of the bonds, so a formally empty shell has one too.", "Energies are from the Fermi level, and states are counted down to −12 eV, or −17 for La 5d. A shell may have gaps between its marks, so its centre is a mean and needn't be a level. Weight in a distant band can pull a mark far out, and the centre too.", "Densities of states are of both spins, and are converged to about 5%, except beside narrow peaks and in dips. Those at the Fermi level are averaged over about 0.1 eV, so beside a steep edge they take in its tail.", "The rest of the states lies in shells that aren't named, such as most elements' outer s, or in no orbital, as between the atoms. Most metals' empty p shells aren't projected on, so their neighbours' counts and shares take in part of that weight.", "The d shell of La is wide enough to take in part of the neighbours' states, so its weight in the filled states and at the Fermi level can be too high.", "The f shell of La is empty in the free atom, so its count is mixed in from other states, and its weight in the filled states and at the Fermi level depends much on the projection.", "The remaining notes are on the crystal's structure and ground state.", "r²SCAN puts the magnetic metals Cr, Fe and Co too low in energy beside many of their compounds, so one that has been made can seem unstable, most of all where that element is among its competing phases."], "structure": {"cell": {"a": 6.851, "b": 7.42, "c": 12.283, "beta": 121.69}, "sites": [["La", "4e", 0.0819, 0.0669, 0.2449], ["La", "4e", 0.255, 0.6942, 0.0803], ["La", "4e", 0.3744, 0.1739, 0.0632], ["Fe", "2a", 0, 0, 0], ["Rh", "4e", 0.3125, 0.1057, 0.7741]], "relaxed_in": "r²SCAN", "starting_structure": "a calculated one from the Alexandria database"}, "values": {"filled_shells": {"La 5d": {"electrons_per_atom": 2.2, "centre_eV": -1.65, "lower_mark_eV": -2.9, "upper_mark_eV": -0.3}, "La 4f": {"electrons_per_atom": 0.2, "centre_eV": -1.58, "lower_mark_eV": -2.7, "upper_mark_eV": -0.3}, "Fe 3d": {"electrons_per_atom": 7.0, "centre_eV": -1.36, "lower_mark_eV": -2.0, "upper_mark_eV": -0.9}, "Rh 4d": {"electrons_per_atom": 8.3, "centre_eV": -2.53, "lower_mark_eV": -3.0, "upper_mark_eV": -1.7}}, "states_at_the_fermi_level_per_eV_per_atom": 0.82, "mean_states_per_eV_per_atom_in_ranges_from_the_fermi_level": {"−1.5 to 0 eV": 1.1, "−0.3 to 0 eV": 0.73, "0 to 0.3 eV": 1.07, "0 to 1.5 eV": 1.26}, "shares_at_the_fermi_level_percent": {"La 5d": 68, "Fe 3d": 6, "La 4f": 6, "Rh 4d": 5, "the rest": 15}, "states_at_the_fermi_level_per_eV_per_atom_of_its_element": {"La 5d": 0.83, "La 4f": 0.076, "Fe 3d": 0.46, "Rh 4d": 0.17}}, "ground_state": {"method": "r²SCAN", "program": "our DFT code", "energy_above_hull_meV_per_atom": 136, "magnetic_order": "none"}, "notes_on_the_results": {"notes": ["Within 1.5 eV of the Fermi level the density of states, per eV and atom and averaged over about 0.1 eV, is highest (2.20) at −1.45 eV. It stays above half of that from −1.73 to −1.02 eV, which reaches beyond those 1.5 eV. Within 1.5 eV of the Fermi level it is lowest (0.65) at −0.35 eV."]}, "run_times": {"this_property": ["Our DFT code, r²SCAN single point with density of states (18 atoms, 100 k-points, 630-point k-mesh for the density of states): 3.4 min on 16 vCPUs (Intel Xeon)."]}}